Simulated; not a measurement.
{"formula": "CdS", "space_group": "P6_3mc", "property": "point defect", "of": {"defect": "Dy on Cd's site"}, "method": {"name": "r²SCAN+rVV10 supercell at one k-point, searched from several starting structures in PBEsol, corrected for its size, and set against HSE06's band edges, with the energies of the states that are stable or nearly so from a larger supercell of 96 atoms, with the 4f electrons of Dy held in the core, as many as Dy³⁺ has", "program": "VASP 6.6.1, with our DFT code for the band edges and the permittivity, and pydefect 0.10.1 for the correction", "known_error": "This sort of defect wasn't checked systematically, but donors' levels deeper than 0.1 eV were 0.4 eV from measured ones on average, and anion vacancies' 0.6 eV; any level at which the 4f shell of Dy gains or loses an electron is missing, and so is any charge that needs one; formation energies were 0.5 eV off for Schottky and Frenkel pairs, nearly all in halides, and a like calculation of neutral oxygen vacancies was 0.8 eV off; those tests had no larger supercell."}, "notes": ["Charges from +1 to −1 were calculated, in a supercell of 48 atoms whose images lie 10.7 Å apart. There, at one mean-value k-point, away from Γ, VASP relaxed eight defect structures with PBEsol, and then, with r²SCAN+rVV10, the best at each charge that the defect held. A relaxation stops, often at its first step in the second functional, once it is predicted to gain under 4 meV more in the first or 8 meV in the second, and that gain is counted. One that runs out of steps may have up to 50 meV left. The size correction (after Kumagai and Oba) uses a static permittivity of 8.5 to 9.1 by axis.", "The 4f electrons of Dy are held in the core, so any band edge, level or trapping that they would bring is left out.", "A DX centre isn't ruled out, since the search has missed that deep state of charge −1 in other such donors. Only the nearest neighbours are listed, so longer bonds may be left out.", "The remaining notes are on the crystal's structure and ground state.", "The gap in r²SCAN+rVV10 is typically 20 to 30% too narrow, by our tests."], "values": {"host_band_gap_eV": 2.23, "stable_charges": [1, 0], "further_charges_may_be_stable": true, "transition_levels": [{"charges": "+1/0", "above_valence_band_eV": 2.2, "below_conduction_band_eV": 0.03, "kind": "shallow donor"}], "formation_energy_with_fermi_level_at_valence_band_top_eV": {"+1": -0.81, "0": 1.39}, "formation_energy_with_fermi_level_in_mid_gap_eV": 0.3, "growth_for_these_energies": {"favours_the_defect": "most", "chemical_potentials_from_elements_at_0_K_eV": {"Dy": -3.75, "Cd": 0.0}, "in_equilibrium_with": ["elemental Cd", "solid Dy₂S₃ from the Materials Project"]}}, "structure": {"cell": {"a": 4.145, "c": 6.733}, "sites": [["Cd", "2b", "1/3", "2/3", 0], ["S", "2b", "1/3", "2/3", 0.377]], "relaxed_in": "r²SCAN+rVV10", "starting_structure": "a measured one from the Crystallography Open Database"}, "ground_state": {"method": "r²SCAN+rVV10", "program": "our DFT code", "energy_above_hull_meV_per_atom": 0, "magnetic_order": "none"}, "notes_on_the_results": {"notes": ["Aligned by the mean electrostatic potential, HSE06's valence-band top lies 0.37 eV below r²SCAN+rVV10's, and its conduction-band bottom 0.26 eV above r²SCAN+rVV10's, whose gap is 1.60 eV with the supercell's settings. Unless it is said below, a deep level stays put while those edges move, so its depth changes by that edge's shift.", "With r²SCAN+rVV10, VASP also relaxed the states that are stable or nearly so in a larger supercell, of 96 atoms whose images lie 13.5 Å apart, and corrected them likewise. That changed their energies by 0.00 eV at +1. The results include those changes, while the structures and any other state's energy are the first cell's. Counting from the valence-band top, the first cell alone gave (+1/0) shallow, about 0.03 eV from the conduction-band bottom by a hydrogen-like model.", "The level (+1/0) is shallow: no deeper state of its electron was found by a search that began in PBEsol, and a hydrogen-like model with a calculated band mass of 0.17 free-electron masses binds it by roughly 0.03 eV.", "At a charge of +1, it has 4 S at 2.60 Å, where Cd had 4 S at 2.53 Å.", "With the Fermi level less than 0.81 eV above the valence-band top its energy is below zero, so it would form until it had pushed the Fermi level back."]}, "run_times": {"this_property": ["Our DFT code, r²SCAN single point, 2 runs (4 atoms): 6 s (144 k-points) and 8 s (486 k-points) on 4 vCPUs (AMD EPYC).", "Our DFT code, r²SCAN single point with band energies, 3 runs (4 atoms): from 5 s (144 k-points, bands at 3 k-points) to 6 s (245 k-points, bands at 4 k-points) on 4 vCPUs (AMD EPYC), summing to 17 s.", "Our DFT code, HSE06 single point (4 atoms, 144 k-points): 10 s on 16 vCPUs (AMD EPYC).", "Our DFT code, r²SCAN DFPT Γ-point phonons, permittivity and Born charges with their ground state (4 atoms, 196 k-points, 600-point k-mesh for the density and further k-points of its own for the field's response): 61 s on 4 vCPUs (AMD EPYC).", "pydefect, finite-size charge corrections, 8 runs: 2 s each on 4 vCPUs (Intel Xeon), summing to 16 s.", "Its runs, timed or not, include those on the perfect crystal, and any on an element, but not those behind its hull of competing phases."]}}